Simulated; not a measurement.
{"formula": "FeNi4Rh4", "space_group": "I4/mmm", "property": "optical response and colour of a metal", "method": {"name": "r²SCAN", "program": "dft", "known_error": "In our tests on 21 metals, its reflectance near 633 nm missed the measured one by 4 percentage points in the median, but by 19 to 28 in copper, TiN and AuAl₂, and in an earlier test by 38 in VN."}, "notes": ["The spectrum is that of independent particles, without local fields or spin–orbit coupling. The free electrons' damping isn't calculated, but taken as 0.1 eV. The transitions between bands are smeared by 0.1 eV, and their lifetimes, which would smooth peaks and dips, are left out.", "A reflectance is a flat surface's at normal incidence, and the colour is that of its mirror reflection in daylight. They and ε are means over polarisations. The film is free-standing and has that mean ε, and the sunlight is AM1.5G. The sphere is far smaller than the wavelength, and a value for a range is a mean over photon energy.", "These are the figures of the magnetic order that is given, and can change much with that order. The plasma energy and colour can be far off if the moments are false.", "The lowest plasmon is taken as the first energy at which ε₁ rises through zero with an ε₂ under 2, or under 5 if that zero is sharp.", "The remaining notes are on the crystal's structure and ground state.", "r²SCAN puts the magnetic metals Cr, Fe and Co too low in energy beside many of their compounds, so one that has been made can seem unstable, most of all where that element is among its competing phases.", "r²SCAN can give a metal moments that are too large, or that the real one lacks, and can choose the wrong order."], "caution": "The crystal's structure or ground state is in some doubt; see the notes after the results.", "structure": {"cell": {"a": 7.858, "c": 3.609}, "sites": [["Fe", "2a", 0, 0, 0], ["Ni", "8i", 0.3405, 0, 0], ["Rh", "8h", 0.3333, 0.3333, 0]], "relaxed_in": "r²SCAN", "starting_structure": "a calculated one from the Alexandria database"}, "values": {"unscreened_plasma_energy_of_free_electrons_eV": 4.68, "least_unscreened_plasma_energy_over_polarisations_eV": 4.36, "polarisation_of_plasmon_and_onset": "along c", "lowest_plasmon_eV": null, "interband_onset_eV": null, "reflectance_percent": {"450 nm": 66, "550 nm": 69, "633 nm": 72, "650 nm": 72}, "permittivity_at_633_nm": {"ε1": -17, "ε2": 30}, "interband_ε2": {"0.5 eV": 138, "0.75 eV": 80, "1 eV": 57, "1.25 eV": 49, "1.5 eV": 42, "2 eV": 29, "3 eV": 17, "5 eV": 5.7}, "plasmonic_quality_−ε1/ε2_at_633_nm": 0.58, "colour_CIELAB": {"L*": 87, "a*": 1, "b*": 2, "C*": 3}, "sunlight_absorbed_by_an_opaque_piece_percent": 28, "daylight_through_a_10_nm_film_percent": 15, "width_of_hyperbolic_range_eV": 0.0, "absorption_of_a_small_sphere_in_water_um2_per_um3": {"400 to 700 nm": 10, "700 to 1350 nm": 2.8}, "mean_interband_ε2_from_800_to_2500_nm": 67}, "ground_state": {"method": "r²SCAN", "program": "dft", "energy_above_hull_meV_per_atom": 51, "magnetic_order": "ferromagnetic"}, "notes_on_the_results": {"notes": ["The free electrons' plasma energy is 4.68 eV (4.4 across c and 5.3 along c). The plasmon is given for light polarised along c, where the crystal conducts best. That polarisation's ε₁ first rises through zero at 8.62 eV, but with an ε₂ of 2.1 that is too damped to count as a plasmon. With such a loss a zero counts only if its width is under a fifth of its energy, and this one's width is 2.79 eV. That polarisation has no plasmon up to 24 eV.", "For light polarised along c, the ε₂ of the transitions between bands is already over 1 at 0.3 eV, the lowest energy that is looked at, so no onset is given.", "At 633 nm, depending on the polarisation, it reflects 71% across c and 74% along c, a contrast of 3 points.", "The absorption of a small sphere of it in water has no strong, clear peak between 0.5 and 5 eV, but rises to 93 μm² per μm³ by 5 eV. The sphere's plasmon needs ε₁ near −3.5 and a small ε₂.", "The remaining notes are on the crystal's structure and ground state.", "The ground state leaves out spin–orbit coupling, which is strong on Rh, and can change or remove the moments, and with them the order and any gap."]}, "run_times": {"this_property": ["r²SCAN single point with independent-particle optics (9 atoms, 1,029 k-points, 167 bands, k·p interpolation between the k-points, spin-polarised): 68 s on 16 vCPUs (AMD EPYC)."]}}